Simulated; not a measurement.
{"formula": "MgSn2O3", "space_group": "Pnma", "property": "point defect", "of": {"defect": "interstitial Mg"}, "method": {"name": "r²SCAN supercell at one k-point, searched from several starting structures in PBEsol, corrected for its size, and set against HSE06's band edges", "program": "VASP 6.6.1, with our DFT code for the band edges and the permittivity, and pydefect 0.10.1 for the correction"}, "notes": ["Charges from +2 to 0 were calculated, in a supercell of 96 atoms whose images lie 9.6 Å apart. There, at one mean-value k-point, away from Γ, VASP relaxed eight defect structures with PBEsol, and then, with r²SCAN, the best at each charge that the defect held. A relaxation stops, often at its first step in the second functional, once it is predicted to gain under 4 meV more in the first or 8 meV in the second, and that gain is counted. One that runs out of steps may have up to 50 meV left. The size correction (after Kumagai and Oba) uses a static permittivity of 12 to 20 by axis.", "Only its likeliest places were calculated, so a lower one may have been missed. Only the nearest neighbours are listed, so longer bonds may be left out.", "The remaining notes are on the crystal's structure and ground state.", "The gap in r²SCAN is typically 20 to 30% too narrow, by our tests."], "caution": "Some of these results are doubtful; see the notes after them.", "structure": {"cell": {"a": 6.298, "b": 3.62, "c": 16.485}, "sites": [["Mg", "4c", 0.2205, 0.25, 0.1681], ["Sn", "4c", 0.2677, 0.25, 0.5037], ["Sn", "4c", 0.3571, 0.25, 0.8326], ["O", "4c", 0.0409, 0.25, 0.2675], ["O", "4c", 0.088, 0.25, 0.0513], ["O", "4c", 0.1771, 0.25, 0.6346]], "relaxed_in": "r²SCAN", "starting_structure": "a calculated one from the Open Quantum Materials Database"}, "values": {"host_band_gap_eV": 1.62, "stable_charges": [2, 0], "further_charges_may_be_stable": true, "transition_levels": [{"charges": "+2/0", "above_valence_band_eV": 1.05, "below_conduction_band_eV": 0.57}], "formation_energy_with_fermi_level_at_valence_band_top_eV": {"+2": 2.25, "0": 4.35}, "formation_energy_with_fermi_level_in_mid_gap_eV": 3.87, "growth_for_these_energies": {"favours_the_defect": "most", "chemical_potentials_from_elements_at_0_K_eV": {"Mg": -3.18}, "in_equilibrium_with": ["the phases into which the crystal would decompose, in its place", "elemental Sn", "solid SnO₂ from the Materials Project", "solid Mg₂SnO₄ from Alexandria"]}}, "ground_state": {"method": "r²SCAN", "program": "our DFT code", "energy_above_hull_meV_per_atom": 101, "magnetic_order": "none"}, "notes_on_the_results": {"notes": ["Aligned by the mean electrostatic potential, HSE06's valence-band top lies 0.23 eV below r²SCAN's, and its conduction-band bottom 0.12 eV above r²SCAN's, whose gap is 1.27 eV with the supercell's settings. These values leave out spin–orbit coupling, which hardly changes the ground state's gap. Unless it is said below, a deep level stays put while those edges move, so its depth changes by that edge's shift.", "The level (+2/0) takes more than one electron at once (negative U), and there the charge +1 lies 0.10 eV higher with its electron self-trapped (and its self-interaction taken out).", "At a charge of +2, it has 5 O at 2.07 to 2.39 Å and 1 Mg at 2.52 Å. At a charge of 0, it has 4 O at 2.01 to 2.13 Å, and one Sn atom has moved 1.3 Å away from it.", "These energies put the crystal 101 meV per atom above its competing phases of other formulas, so it is taken as level with them, which narrows the chemical potentials' range or fixes them. From its element at 0 K, whatever else that would form, it costs 3.18 eV less.", "The following capture's numbers are only for information, and aren't settled, since one of its two states is never stable. At a charge of +1 the defect can capture a hole from the valence-band top, which frees 1.15 eV. The atoms then move, by 3.0 amu^½ Å in mass-weighted distance, and give 0.50 eV to phonons, so the emission peaks at 0.65 eV. Of that relaxation, 0.15 eV is the correction for the cell's size, mostly for the ions' polarisation beyond it. The motion and its forces are only those within the cell. By the forces that set off that motion, the phonons' mean energy is 45 meV, and so the Huang–Rhys factor is 11. That makes the band 0.35 eV wide at half its height in the cold, and 0.42 eV at 300 K. The two states' parabolas cross 0.21 eV up, which is the classical barrier to capture without light. Any error in HSE06's gap passes into these energies. This capture is at the level (+2/+1), 1.15 eV above the valence-band top and 0.47 eV below the conduction-band bottom. That isn't among the levels above, since the state at a charge of +1 misses being stable by 0.10 eV where it comes nearest. In that state the electron traps itself. 38% of its orbital is on one Sn, with 16% on another Sn nearby. The first Sn's 2 bonds to O, of 2.06 to 2.13 Å, lengthen by 0.06 Å. Farther out, one O at 2.90 Å moves most, by 0.24 Å outwards.", "No run was made at a negative charge, since the search stops where PBEsol shows no level of the defect's own for more electrons, so such a state isn't ruled out.", "With the Fermi level at the valence-band top, the formation energy is 3.40 eV at a charge of +1. By these runs that charge is never stable.", "O₂ is taken as no richer than at 1000 K and 1 bar, and all else is at 0 K. No growth is in equilibrium with so unstable a crystal. Its own atoms' chemical potentials are on average 0.10 eV higher than those that are used, and one element's may be many times that, which would shift the formation energies, but not the levels."], "on_the_method": {"known_error": "This sort of defect wasn't checked systematically, but donors' levels deeper than 0.1 eV were 0.4 eV from measured ones on average, and anion vacancies' 0.6 eV; formation energies were 0.5 eV off for Schottky and Frenkel pairs, nearly all in halides, and a like calculation of neutral oxygen vacancies was 0.8 eV off."}}, "run_times": {"this_property": ["Our DFT code, r²SCAN single point (24 atoms, 30 k-points): 14 s on 4 vCPUs (AMD EPYC).", "Our DFT code, HSE06 single point with band energies (24 atoms, 64 k-points, bands at 1 k-point): 2.7 min on 32 vCPUs (AMD EPYC).", "Our DFT code, r²SCAN single point with band energies (24 atoms, 64 k-points, bands at 4 k-points): 30 s on 4 vCPUs (AMD EPYC).", "Our DFT code, r²SCAN DFPT Γ-point phonons, permittivity and Born charges with their ground state (24 atoms, 48 k-points, 231-point k-mesh for the density and further k-points of its own for the field's response): 4.8 min on 16 vCPUs (AMD EPYC).", "pydefect, finite-size charge corrections, 15 runs: 2 to 6 s each on 4 vCPUs, summing to 53 s.", "Its runs, timed or not, include those on the perfect crystal, and any on an element, but not those behind its hull of competing phases."]}}